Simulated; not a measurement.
{"material": "amorphous Ge₁₃Sn₁₃Si₁₁Te₆₃", "nominal_atomic_percent": {"Ge": 13.0, "Si": 11.0, "Sn": 13.0, "Te": 63.0}, "how_its_cells_were_made": "A learned potential (a NEP) cooled 6 melts of about 100 atoms (starting temperature 1200 K) at 0.7 K/ps, under 0.3 GPa, and another, PET-MAD, annealed them. VASP, in r²SCAN+rVV10 without spin, then relaxed each glass's atoms and volume at 0 K. The melts were cooled under a load, which was chosen to bring six trial glasses near their measured densities. So fast a quench leaves more disorder than a real glass has, and the composition may really crystallise or unmix.", "cell": "Number 4 of 6. One cell's values scatter about the glass's.", "atoms_in_the_cell": {"Ge": 13, "Si": 11, "Sn": 13, "Te": 63}, "structure": {"method": "A learned potential's quench, last relaxed in r²SCAN+rVV10 by our DFT code.", "cubic_cell_side_angstrom": 14.959, "positions_angstrom": {"Ge": [[9.05, 0.57, 0.27], [10.04, 12.23, 2.63], [11.13, 8.68, 0.28], [2.72, 14.16, 12.15], [9.23, 3.98, 5.97], [4.31, 6.42, 10.5], [13.31, 12.07, 4.56], [12.43, 8.66, 5.72], [6.02, 10.05, 4.42], [6.46, 12.5, 0.88], [11.22, 11.59, 8.22], [7.72, 3.92, 2.91], [7.45, 6.28, 8.56]], "Si": [[5.94, 0.49, 13.65], [14.64, 5.66, 7.39], [0.42, 10.41, 12.19], [1.69, 13.33, 4.84], [9.02, 10.41, 5.75], [3.21, 13.58, 8.59], [10.89, 2.48, 9.35], [13.18, 13.85, 0.49], [14.33, 8.6, 13.24], [3.75, 7.09, 3.53], [12.84, 11.75, 14.5]], "Sn": [[1.54, 6.51, 10.44], [13.31, 9.56, 9.38], [10.27, 13.9, 11.29], [6.76, 3.82, 11.66], [5.5, 14.34, 5.35], [0.38, 5.23, 3.03], [2.03, 1.89, 5.7], [2.98, 3.27, 13.06], [13.17, 1.94, 5.53], [4.08, 10.34, 11.58], [7.69, 8.4, 11.9], [10.81, 6.02, 2.83], [4.06, 9.19, 0.68]], "Te": [[1.22, 14.24, 9.93], [13.59, 6.53, 9.55], [0.66, 14.46, 0.62], [11.36, 3.95, 12.94], [5.01, 12.71, 10.15], [9.29, 5.3, 0.39], [6.94, 2.5, 14.74], [4.19, 0.76, 7.66], [4.43, 14.13, 0.18], [12.51, 13.92, 9.11], [5.71, 7.12, 1.98], [11.11, 0.71, 7.5], [7.87, 13.84, 13.32], [8.5, 7.91, 14.81], [14.15, 9.8, 0.53], [3.33, 4.79, 4.61], [11.93, 7.93, 12.73], [14.72, 3.11, 7.68], [3.18, 14.95, 3.63], [1.33, 9.78, 9.94], [8.92, 1.49, 10.55], [13.21, 5.72, 1.13], [4.58, 11.4, 2.68], [12.11, 9.79, 3.44], [12.91, 2.86, 10.82], [11.97, 0.32, 13.77], [10.38, 12.53, 5.8], [7.68, 2.2, 7.07], [4.96, 5.82, 12.97], [5.82, 8.38, 9.49], [1.99, 6.54, 7.32], [2.28, 11.32, 13.66], [8.4, 9.51, 3.46], [6.17, 2.22, 4.74], [0.72, 11.81, 3.15], [4.44, 8.38, 5.57], [7.98, 14.13, 2.5], [6.8, 11.13, 6.7], [10.15, 8.56, 7.1], [5.32, 4.54, 8.98], [0.07, 14.64, 6.35], [0.78, 0.91, 13.15], [1.7, 7.83, 2.28], [14.91, 2.3, 3.11], [4.67, 1.3, 11.61], [14.38, 9.95, 6.74], [1.77, 3.64, 10.52], [13.18, 6.11, 5.34], [8.78, 11.94, 9.48], [4.24, 3.47, 2.28], [10.34, 11.32, 14.84], [10.0, 9.95, 11.11], [10.82, 4.61, 7.96], [6.19, 10.34, 13.62], [2.91, 11.95, 6.62], [10.3, 3.11, 3.68], [1.01, 6.75, 13.33], [12.69, 2.9, 0.17], [12.15, 14.08, 2.78], [7.84, 5.85, 4.84], [1.79, 3.27, 0.99], [8.83, 5.94, 10.94], [13.61, 12.24, 12.11]]}}, "density": {"method": "The volume that VASP's r²SCAN+rVV10 gave after the learned potential's quench.", "known_error": "It was about 4% under the measured density in 32 chalcogenide glasses and films.", "g_per_cm3": 5.37}, "thermal_conductivity": {"method": "Calculated by the harmonic theory of Allen and Feldman, in r²SCAN+rVV10 without spin, by our plane-wave PAW DFT code. That relaxed the cell's atoms again at its volume, to 0.003 eV/Å, and found its force constants by perturbation theory, at 300 eV and Γ. They were interpolated to 4×4×4 wavevectors. The long-ranged forces of the Born charges are left out in this cell, where the filled and empty levels at that k-point, which may be a defect's, lie within 0.5 eV, and the levels there are smeared by 0.05 eV. A mode's diffusivity sums its couplings to the others by the heat flux, and we gave that sum's delta function a Gaussian's standard deviation of 0.3 meV, which is four spacings of the lower half of the modes. The modes have Bose–Einstein statistics, and the structure is frozen at every temperature. Anharmonicity, the long free paths of sound waves, any electrons' heat and a film's interfaces are left out.", "known_error": "It usually reads low, and it failed its check on changes. For about 35 chalcogenide glasses and films at room temperature, it gave a median of about 0.75 of the measured value, and 0.6 to 1.15 for eight in ten. Most bulk selenides read about 0.7, as did Ge₂Sb₂Te₅, the best-measured film, while one laboratory's films and two Te-rich glasses mostly read high. It followed the changes among bulk Ge–Ga–Se glasses, but among like tellurides it did worse than assuming none. Other temperatures are unchecked, and many such glasses soften or crystallise below 600 K.", "at_300_k_w_per_m_k": 0.142, "along_x_y_and_z_at_300_k_w_per_m_k": [0.144, 0.133, 0.148], "by_temperature_w_per_m_k": {"100 K": 0.134, "150 K": 0.138, "200 K": 0.14, "250 K": 0.141, "300 K": 0.142, "400 K": 0.142, "500 K": 0.142, "600 K": 0.142}}, "run_times": ["r²SCAN+rVV10 relaxation, perturbation theory and Allen–Feldman sums in our DFT code (100 atoms): 2,743 s on 16 vCPUs (AMD EPYC)."]}